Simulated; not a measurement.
{"formula": "InGeF7", "space_group": "P2_1", "property": "electronic permittivity and Born charges", "method": {"name": "HSE06 perturbation theory, with the ions held, on the structure from r²SCAN", "program": "dft", "known_error": "In our tests of HSE06 on 19 crystals without moments, the electronic permittivity was typically 2% from the measured one, and at worst 35% too low."}, "notes": ["The indices and the reflectance, at normal incidence, hold well below the gap and above the vibrations, and the polarisability is by Clausius and Mossotti's relation. A single permittivity is a mean over directions, and the single index and the reflectance follow from the mean electronic permittivity. The principal indices are listed lowest first, and the birefringence is their spread.", "Tensors have x along a and y in the plane of a and b, and a Born tensor is that of the atom at its site's listed position, with a row for each direction of the field. An element's sites are numbered in the structure's order.", "The structure's stability wasn't tested in HSE06.", "The remaining notes are on the crystal's structure and ground state.", "The gap of a halide in r²SCAN is typically 25 to 35% too narrow, by our tests."], "values": {"electronic_permittivity": 2.23, "refractive_index": 1.49, "principal_refractive_indices": [1.488, 1.495, 1.498], "birefringence": 0.01, "reflectance_below_the_gap": 0.039, "electronic_polarisability_Å3_per_formula_unit": 7.63, "electronic_permittivity_tensor": [[2.21, 0, 0], [0, 2.24, 0], [0, 0, 2.23]], "born_charges_e": [{"site": "In", "mean": 3.61, "tensor": [[3.49, 0.15, -0.07], [-0.21, 3.68, -0.05], [-0.01, 0.08, 3.67]]}, {"site": "Ge", "mean": 3.91, "tensor": [[4.03, 0.22, 0.04], [-0.22, 3.97, -0.05], [-0.05, 0.03, 3.72]]}, {"site": "F1", "mean": -1.08, "tensor": [[-1.33, 0.58, 0.06], [0.59, -1.19, -0.05], [0.09, -0.08, -0.73]]}, {"site": "F2", "mean": -1.09, "tensor": [[-0.76, -0.12, -0.11], [-0.12, -1.22, -0.52], [-0.09, -0.47, -1.29]]}, {"site": "F3", "mean": -1.08, "tensor": [[-1.21, -0.59, 0.08], [-0.56, -1.31, 0.04], [0.11, 0.08, -0.71]]}, {"site": "F4", "mean": -1.13, "tensor": [[-0.69, -0.03, 0.03], [0.03, -0.67, -0.04], [0.07, -0.01, -2.03]]}, {"site": "F5", "mean": -0.92, "tensor": [[-0.82, -0.02, 0.2], [0.01, -0.7, 0], [0.15, -0.03, -1.23]]}, {"site": "F6", "mean": -1.12, "tensor": [[-1.41, -0.62, -0.12], [-0.64, -1.25, -0.11], [-0.14, -0.13, -0.69]]}, {"site": "F7", "mean": -1.11, "tensor": [[-1.3, 0.64, -0.11], [0.58, -1.32, 0.08], [-0.12, 0.12, -0.71]]}]}, "structure": {"cell": {"a": 5.518, "b": 5.256, "c": 7.898, "beta": 106.35}, "sites": [["In", "2a", 0.1353, 0, 0.2013], ["Ge", "2a", 0.3346, 0.0118, 0.7276], ["F", "2a", 0.0542, 0.209, 0.6897], ["F", "2a", 0.0547, 0.7069, 0.0152], ["F", "2a", 0.144, 0.727, 0.7075], ["F", "2a", 0.2837, 0.0098, 0.4925], ["F", "2a", 0.3962, 0.0305, 0.9561], ["F", "2a", 0.3806, 0.3248, 0.2533], ["F", "2a", 0.484, 0.8016, 0.273]], "relaxed_in": "r²SCAN", "starting_structure": "a guess, made by putting other elements into another crystal's structure, and relaxing or resizing it with learned potentials"}, "ground_state": {"method": "r²SCAN", "program": "dft", "energy_above_hull_meV_per_atom": 0, "magnetic_order": "none"}, "run_times": {"this_property": ["HSE06 single point (18 atoms, 12 k-points): 11 s on 16 vCPUs (Intel Xeon).", "HSE06 DFPT permittivity and Born charges with their ground state (18 atoms, 12 k-points, further k-points of its own for the field's response): 59 s on 16 vCPUs (Intel Xeon).", "Together these used 19 vCPU-minutes."]}}